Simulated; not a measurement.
{"formula": "Na2PbPuCl8", "space_group": "P2/m", "property": "band gap", "method": {"name": "HSE06, without phonons or spin–orbit coupling", "program": "dft", "known_error": "We have no test on such magnets, and in our tests on four magnetic dioxides of actinides HSE06 missed the measured gap by 0.3 eV on average."}, "notes": ["The least direct gap is taken within one spin.", "Spin–orbit coupling, which is left out, may change this gap.", "Coordinates of k are in the reciprocal axes of the conventional cell.", "The remaining notes are on the crystal's structure and ground state.", "A partly filled 5f shell has several states in r²SCAN, and a calculation can end in one that is up to 0.1 eV per atom above the lowest, with another gap and another ranking of the magnetic orders.", "r²SCAN puts the filled 5f levels of plutonium too high and the empty ones too low, so the real gap may be much wider than r²SCAN's, as it was by 1.5 to 2 eV in our tests of three dioxides.", "r²SCAN+rVV10 can choose the wrong magnetic order, or give one to a crystal that really has none."], "caution": "The crystal's structure or ground state is in some doubt; see the notes after the results.", "values": {"band_gap_eV": 1.17, "gap_type": "indirect, but nearly direct", "valence_top_at": "zone-boundary point k = (0, 0.5, 0.5)", "conduction_bottom_at": "zone-boundary point k = (0.5, 0, 0)", "least_direct_gap_eV": 1.2, "least_direct_gap_at": "zone-boundary point k = (0.5, 0.5, 0)", "band_gap_with_spin_orbit_eV": null}, "structure": {"cell": {"a": 6.312, "b": 8.443, "c": 6.357, "beta": 91.87}, "sites": [["Na", "2i", 0, 0.2418, 0], ["Pb", "1g", 0.5, 0, 0.5], ["Pu", "1h", 0.5, 0.5, 0.5], ["Cl", "2m", 0.2395, 0, 0.143], ["Cl", "2n", 0.2468, 0.5, 0.17], ["Cl", "4o", 0.261, 0.2769, 0.6507]], "relaxed_in": "r²SCAN+rVV10", "starting_structure": "a calculated one from the Alexandria database"}, "ground_state": {"method": "r²SCAN+rVV10", "program": "dft", "energy_above_hull_meV_per_atom": 51, "band_gap_eV": 0.3, "band_gap_with_spin_orbit_eV": 0.36, "magnetic_order": "ferromagnetic", "kind_of_order_is_decided_in_this_method": false}, "notes_on_the_results": {"notes": ["Both edges belong to the majority spin.", "HSE06 with spin–orbit coupling isn't set up here for magnets. The change that the coupling makes in r²SCAN+rVV10 would leave a gap of 1.22 eV, but what it does to this partly filled shell there needn't hold in HSE06.", "The remaining notes are on the crystal's structure and ground state.", "The ground state's moments on plutonium are the spins alone, without the orbital moments that spin–orbit coupling brings. The real moments on plutonium, and their order, may be quite different, or they may vanish.", "The magnetic order is undecided, since the lowest states are too close to rank with confidence.", "A run with spin–orbit coupling can settle in several states, so it was started both afresh and from the saved density of a run without the coupling. The start from the density gives the values with the coupling, since it ended 16 meV per Pu atom below the fresh start, which had a gap of 0.50 eV. These starts can't rule out a still lower state. Each run that read the density was on the DFT code, and its time includes a repeat of the run that saved it."]}, "run_times": {"this_property": ["HSE06 single point with band energies, 2 runs (12 atoms, 24 k-points, bands at 5 k-points, spin-polarised): 6.0 to 22 min each on 16 vCPUs (Intel Xeon).", "PBEsol+U single point, 2 runs (12 atoms, 8 k-points, spin-polarised): 26 s to 2.9 min each on 4 vCPUs (Intel Xeon).", "PBEsol+U search for the lowest filling of the orbitals (12 atoms, 8 k-points, spin-polarised, light settings): 4.0 min on 4 vCPUs (Intel Xeon).", "Together these used 7.8 vCPU-hours."]}}